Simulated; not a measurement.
{"formula": "BaBiSbO6", "space_group": "P-31c", "property": "elastic stiffness", "method": {"name": "r²SCAN, from the stresses under strains of about 1% with the atoms relaxed, at 0 K", "program": "dft", "known_error": "In our tests of r²SCAN on semiconductors and insulators without moments, the bulk modulus was typically 6% from the measured one (167 crystals), and the shear modulus 4%, mostly too high (57)."}, "notes": ["The constants are the independent ones, in Voigt's notation, with x along a and y in the plane of a and b.", "The first three moduli are a polycrystal's, as Hill's means of Reuss's and Voigt's bounds, and they give the sound speeds and the Debye temperature. The hydrostatic bulk modulus is a single crystal's, in the limit of zero pressure. The minimum conductivity is Cahill's estimate of what vibrations alone would carry in the same solid fully disordered, at high temperature, and isn't the crystal's.", "An elastically stable crystal can still have unstable vibrations.", "The values leave out spin–orbit coupling.", "The remaining notes are on the crystal's structure and ground state.", "The gap in r²SCAN is typically 20 to 30% too narrow, by our tests."], "values": {"bulk_modulus_GPa": 85.8, "shear_modulus_GPa": 37.0, "young_modulus_GPa": 97.0, "poisson_ratio": 0.31, "elastically_stable": true, "elastic_constants_GPa": {"C11": 185, "C12": 94.8, "C13": 47.4, "C33": 93.1, "C44": 32.4, "C15": 14.0}, "density_g_per_cm3": 6.25, "hydrostatic_bulk_modulus_GPa": 78.0, "bulk_modulus_bounds_GPa": [78.0, 93.6], "shear_modulus_bounds_GPa": [33.7, 40.2], "universal_anisotropy_index": 1.2, "bulk_over_shear_modulus": 2.32, "young_moduli_along_x_y_z_GPa": [117, 117, 77.0], "linear_compressibilities_along_x_y_z_per_TPa": [2.12, 2.12, 8.58], "longitudinal_sound_speed_km_per_s": 4.65, "transverse_sound_speed_km_per_s": 2.43, "mean_sound_speed_km_per_s": 2.72, "debye_temperature_K": 317, "minimum_lattice_thermal_conductivity_W_per_m_K": 0.81}, "structure": {"cell": {"a": 5.469, "c": 11.574}, "sites": [["Ba", "2b", 0, 0, 0], ["Bi", "2c", "1/3", "2/3", 0.25], ["Sb", "2d", "2/3", "1/3", 0.25], ["O", "12i", 0.0149, 0.39, 0.6507]], "relaxed_in": "r²SCAN", "starting_structure": "a calculated one from the Alexandria database"}, "ground_state": {"method": "r²SCAN", "program": "dft", "energy_above_hull_meV_per_atom": 3, "magnetic_order": "none"}, "run_times": {"this_property": ["r²SCAN relaxation in a fixed cell for the elastic constants, 5 runs (18 atoms, 75 k-points): from 6 s (1 step) to 22 s (6 steps) on 16 vCPUs (AMD EPYC), summing to 59 s."]}}